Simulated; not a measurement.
{"formula": "Nd2CuO4", "space_group": "I4/mmm", "property": "relaxed structure and ground state", "method": {"name": "HSEsol", "program": "our DFT code", "in_general": "The crystal is relaxed with density functional theory in our DFT code, a plane-wave PAW code, using HSEsol, a hybrid of PBEsol with a quarter of exact exchange at short range, with spin. DFT starts from a learned potential's guess (PET-MAD or PET-OMat) where that lies near the starting structure, and from the starting structure too where the guess goes far. A few collinear magnetic orders are tried wherever a moment survives, and the relaxation keeps the starting symmetry unless such an order lowers it. All this is at 0 K, for perfectly ordered crystals, without zero-point energy, spin–orbit coupling, a Hubbard U or long-range dispersion forces. Here r²SCAN relaxes each crystal first and searches its magnetic orders. HSEsol then relaxes it again on a coarser k-mesh, and its energy is corrected to the usual mesh by the change that r²SCAN shows between the two. In HSE06, where we tested it, that leaves an error of about 2 meV per atom in an insulator, and up to 20 in a metal. Where both functionals give a crystal no moments and a gap of over 0.15 eV, and r²SCAN shows that the coarser mesh displaces its structure, that is corrected in the same way.", "caveats": ["Holding 4f in the core can leave false steps in formation energy against La and Lu, which keep it in the valence. We haven't measured them in HSEsol. A frozen 4f shell overstates the lanthanides' contraction. In our r²SCAN tests against measured cells, insulators' volumes were typically 2% too large with Pr or Nd and 1 to 2% too small with Dy to Tm, against 0.5% too large with Y, La or Lu.", "HSEsol keeps HSE06's screening length, which HSE06's authors chose partly by its agreement with 13 solids' measured band gaps, and this crystal may have been among them.", "Our PAW files hold the 4f electrons of Nd in the core, as those of a trivalent ion, so its 4f moments and levels are left out unless a method treats that shell by name."]}, "notes": ["Nd is calculated as trivalent, with its 4f electrons held in the core, so their moment and levels are left out. Its PAW file is pslibrary's, regenerated by Quantum ESPRESSO 7.5's atomic code with an added f projector that was set by agreement with VASP.", "Holding 4f in the core can leave false steps in formation energy against La and Lu, which keep it in the valence. We haven't measured them in HSEsol. A frozen 4f shell overstates the lanthanides' contraction. In our r²SCAN tests against measured cells, insulators' volumes were typically 2% too large with Pr or Nd and 1 to 2% too small with Dy to Tm, against 0.5% too large with Y, La or Lu."], "values": {"volume_Å3_per_atom": 13.26, "density_g_per_cm3": 7.44, "formation_energy_eV_per_atom": -2.752, "band_gap_eV": 2.25, "least_direct_gap_eV": 2.7, "magnetic_order_without_4f_moments": "antiferromagnetic", "net_spin_moment_without_4f_moments_μB_per_formula_unit": 0.0, "largest_atomic_spin_moment_without_4f_moments_μB": 0.64}, "structure": {"cell": {"a": 3.914, "c": 12.117}, "sites": [["Nd", "4e", 0, 0, 0.3514], ["Cu", "2a", 0, 0, 0], ["O", "4c", 0, 0.5, 0], ["O", "4d", 0, 0.5, 0.25]], "relaxed_in": "HSEsol", "starting_structure": "a measured one from the Crystallography Open Database", "before_relaxation": {"space_group": "I4/mmm", "cell": {"a": 3.949, "c": 12.187}, "sites": [["Nd", "4e", 0, 0, 0.3511], ["Cu", "2a", 0, 0, 0], ["O", "4c", 0, 0.5, 0], ["O", "4d", 0, 0.5, 0.25]]}}, "measured": ["Measured at 293 K: a = 3.949 Å and c = 12.187 Å (Makarova et al., Acta Crystallographica B, 1996; COD 2101454). The relaxed volume is 2.3% smaller. In the measured cell, the relaxed fractional coordinates put every atom within 0.01 Å of its measured place."], "notes_on_the_results": {"notes": ["Relaxed Nd₂CuO₄: space group I4/mmm, 7 atoms in the primitive cell, 13.26 Å³ per atom, 7.44 g/cm³", "Neighbours: Nd has 8 O (4 at 2.31 and 4 at 2.66 Å) [NdO₈ cube]. Cu has 4 O at 1.96 Å [CuO₄ square]. O1 has 2 Cu at 1.96 Å (180° apart) and 4 Nd at 2.66 Å. O2 has 4 Nd at 2.31 Å. The shortest Nd–Cu distance is 3.30 Å, Nd–Nd 3.60 Å and Cu–Cu 3.91 Å.", "Formation energy: −2.752 eV per atom, from double hcp Nd (space group P6_3/mmc), fcc Cu (space group Fm-3m) and O₂ molecules.", "Magnetism: antiferromagnetic, with no net moment. Spins are opposed in all of the Cu–Cu pairs at 3.91 Å and in none at 5.54 Å. The spins form alternating (110) layers, 2.8 Å apart. The pairs that O bridges at over 140° are Cu–O–Cu at 3.91 Å (180°), all opposed. The moments within atomic spheres, whose radii are about 0.4 of each atom's shortest bond and so grow with it, are Cu ±0.64 μB. Nd's 4f moment is left out, since its 4f electrons are held in the core. r²SCAN searched the magnetic orders from five collinear starts, and its best with opposed spins was then relaxed in HSEsol, as were parallel spins. In HSEsol it lies 198 meV per Cu below them, give or take 140 on these k-meshes. Only one of the two has a gap, so they may differ in the state of their orbitals and not just in the coupling of their spins. So that difference isn't given as the energy between orders. In r²SCAN itself, the best order with opposed spins lies 44 meV per Cu below parallel spins.", "r²SCAN had relaxed the crystal to 13.67 Å³ per atom.", "Band gap (HSEsol): 2.25 eV, indirect. The least direct gap is 2.70 eV. That is in the zone of the magnetic cell, which is twice as large as the crystal's primitive cell and folds its bands. On this structure r²SCAN's gap is 0.27 eV, and its least direct gap is 0.85 eV."]}, "run_times": {"this_calculation": ["Our DFT code, r²SCAN single point, 12 runs: from 7 s (7 atoms, 288 k-points, light settings) to 50 s (14 atoms, 128 k-points, spin-polarised, light settings) on 4 vCPUs, summing to 4.7 min.", "Our DFT code, r²SCAN single point, 9 runs (14 atoms, spin-polarised): from 11 s to 2.0 min (both of those: 200 k-points) on 16 vCPUs, summing to 7.8 min.", "Our DFT code, r²SCAN relaxation, 4 runs (spin-polarised): from 78 s to 5.1 min (both of those: 7 atoms, 400 k-points, 7 steps) on 16 vCPUs (Intel Xeon), summing to 12 min.", "Our DFT code, r²SCAN relaxation, with its SCF unconverged (7 atoms, 400 k-points, spin-polarised): 66 s on 16 vCPUs (Intel Xeon).", "Our DFT code, HSEsol single point, 8 runs: from 29 s (7 atoms, 128 k-points) to 5.8 min (14 atoms, 64 k-points, spin-polarised) on 16 vCPUs, summing to 25 min.", "Our DFT code, PBEsol+U single point, 3 runs (14 atoms, 3×3×3 k-mesh, spin-polarised): 6 to 10 s each on 4 vCPUs (AMD EPYC), summing to 23 s.", "Our DFT code, PBEsol+U search for the lowest filling of the orbitals (14 atoms, 3×3×3 k-mesh, spin-polarised, light settings): 10 s on 4 vCPUs (AMD EPYC).", "Our DFT code, HSEsol single point, with its SCF unconverged (14 atoms, 64 k-points, spin-polarised): 68 s on 16 vCPUs (AMD EPYC).", "Our DFT code, HSEsol relaxation, 2 runs (14 atoms, 64 k-points, spin-polarised): 13 min (8 steps) and 22 min (7 steps) on 16 vCPUs (Intel Xeon).", "Our DFT code, r²SCAN single point with band energies, 3 runs (14 atoms, 200 k-points, spin-polarised): from 16 s (bands at 59 k-points) to 39 s (bands at 128 k-points) on 16 vCPUs, summing to 80 s.", "Our DFT code, HSEsol single point with band energies (14 atoms, 36 k-points, bands at 6 k-points, spin-polarised): 2.5 min on 16 vCPUs (AMD EPYC).", "Together these used 23 vCPU-hours."]}}